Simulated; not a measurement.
{"formula": "CdZn2O3", "space_group": "Cc", "property": "surface energy and band edges", "of": {"face": "(0 1 0)", "termination": "CdZnO, with O at 0.15 Å beneath it as cut"}, "method": {"name": "r²SCAN on a slab, with HSE06 for the band edges that are marked so", "program": "dft", "known_error": "In our tests on ten faces, ionisation energies were on average 0.4 eV off in HSE06 and 0.8 in r²SCAN, and up to 1.1 and 1.7 too low (MgO), and seven faces' affinities 0.3 and 0.4 eV off on average, and up to 0.9 and 1.2; the surface energy is untested."}, "notes": ["The cut breaks 6.4 Cd–O (2.19 Å) and 6.4 Zn–O (1.98 Å) bonds per nm², for the two new faces together.", "The slab is bare and stoichiometric. A learned potential (PET-OMat) chose its cut and starting positions, from which r²SCAN relaxed it, with its middle held. A reconstruction may have been missed.", "The remaining notes are on the crystal's structure and ground state.", "The gap of an oxide of Zn, Cd, In or tetravalent Sn in r²SCAN is often half the real one."], "values": {"surface_energy_J_per_m2": 1.05, "ionisation_energy_eV": 5.77, "electron_affinity_eV": 5.2, "ionisation_energy_hse06_eV": 6.54, "electron_affinity_hse06_eV": 4.81, "gap_at_face_eV": 0.57, "tensile_surface_stress_averaged_over_directions_N_per_m": -0.6, "outer_atoms_move_out_from_slab_middle_A": {"Cd": -0.11, "Zn": -0.32, "O": -0.02}}, "structure": {"cell": {"a": 5.761, "b": 10.081, "c": 5.713, "beta": 108.58}, "sites": [["Cd", "4a", 0, 0.0876, 0], ["Zn", "4a", 0.0004, 0.4176, 0.0068], ["Zn", "4a", 0.0017, 0.2558, 0.508], ["O", "4a", 0.0987, 0.4189, 0.3716], ["O", "4a", 0.1405, 0.2671, 0.8741], ["O", "4a", 0.1429, 0.0986, 0.403]], "relaxed_in": "r²SCAN", "starting_structure": "a calculated one from the Alexandria database", "slab": {"atoms": 48, "thickness_A": 20.2, "surface_cell": {"a": 5.71, "b": 5.76, "gamma": 108.6}}}, "ground_state": {"method": "r²SCAN", "program": "dft", "energy_above_hull_meV_per_atom": 47, "magnetic_order": "none"}, "run_times": {"this_property": ["The learned potential PET-OMat, first guess at the structure, which DFT may not use (12 atoms): 8 s on 4 vCPUs (AMD EPYC).", "The learned potential PET-OMat, screening and relaxations of candidate slabs, 5 runs (at most 128 atoms): from 52 s (1 face) to 9.1 min (14 faces) on 16 vCPUs, summing to 16 min.", "r²SCAN relaxation in a fixed cell, 4 runs (cell with vacuum): from 32 s (36 atoms, 16 k-points, 3 steps) to 3.1 min (120 atoms, 8 k-points, 5 steps) on 16 vCPUs (AMD EPYC), summing to 6.1 min.", "r²SCAN single point, 19 runs: from 27 s (84 atoms, 3 k-points, cell with vacuum) to 12 min (120 atoms, 56 k-points, cell with vacuum) on 16 vCPUs (AMD EPYC), summing to 44 min.", "r²SCAN single point, 6 runs: from 19 s (12 atoms, 175 k-points) to 43 s (36 atoms, 9 k-points, cell with vacuum) on 4 vCPUs, summing to 3.1 min.", "r²SCAN single point with band energies, 2 runs (cell with vacuum): 96 s (48 atoms, 25 k-points, bands at 38 k-points) and 5.7 min (120 atoms, 10 k-points, bands at 22 k-points) on 16 vCPUs (AMD EPYC).", "r²SCAN single point with band energies (12 atoms, 5×5×5 k-mesh, bands at 1 k-point): 14 s on 4 vCPUs (AMD EPYC).", "HSE06 single point (12 atoms, 5×5×5 k-mesh): 27 s on 16 vCPUs (AMD EPYC).", "HSE06 single point, 2 runs (cell with vacuum): 5.7 min (36 atoms, 9 k-points) and 42 min (84 atoms, 3 k-points) on 16 vCPUs (AMD EPYC).", "Together these used 32 vCPU-hours.", "These runs were for 7 cuts of its faces together."]}}